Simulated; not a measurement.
{"formula": "Cr3Ge", "space_group": "Pm-3n", "property": "plasma frequency and Fermi velocity", "method": {"name": "r²SCAN", "program": "The DFT code and BoltzTraP2 26.3.1", "known_error": "In our tests on 28 metals, its plasma frequencies missed the measured ones by 13% in the median and were mostly too high, most of all in the magnets Fe and FeSn, at 1.7 and 2.6 times the measured."}, "notes": ["BoltzTraP2 interpolated the bands from 213 irreducible k-points. The sums over the Fermi surface are at 300 K, without spin–orbit coupling, averaged over magnetic domains. The plasma frequency is Drude's, unscreened. All electrons are taken to have one mean free path λ, which isn't calculated. Correlations that make electrons heavier are left out.", "These are the figures of the magnetic order that is given, and can change much with that order.", "The remaining notes are on the crystal's structure and ground state.", "r²SCAN puts the magnetic metals Cr, Fe and Co too low in energy beside many of their compounds, so one that has been made can seem unstable, most of all where that element is among its competing phases.", "r²SCAN can give a metal moments that are too large, or that the real one lacks, and can choose the wrong order."], "caution": "The crystal's structure or ground state is in some doubt; see the notes after the results.", "structure": {"cell": {"a": 4.676}, "sites": [["Cr", "6c", 0.25, 0, 0.5], ["Ge", "2a", 0, 0, 0]], "relaxed_in": "r²SCAN", "starting_structure": "a calculated one from the Materials Project"}, "values": {"plasma_frequency_eV": 2.73, "rms_fermi_velocity_1e5_m_per_s": 2.46, "resistivity_times_mean_free_path_1e-16_ohm_m2": 16.6}, "ground_state": {"method": "r²SCAN", "program": "dft", "energy_above_hull_meV_per_atom": 37, "magnetic_order": "antiferromagnetic"}, "notes_on_the_results": {"notes": ["The remaining notes are on the crystal's structure and ground state.", "In its magnetic order, a distortion strains the crystal by up to 0.8% and shifts atoms by up to 0.01 Å, which is averaged out in the structure that is given."]}, "run_times": {"this_property": ["r²SCAN single point with band energies, 3 runs (8 atoms, 864 k-points, spin-polarised): from 33 s (bands at 213 k-points) to 83 s (bands at 320 k-points) on 16 vCPUs, summing to 2.7 min.", "BoltzTraP2, band interpolation and Boltzmann transport, 2 runs (8 atoms, 12 bands): 4 s (88 irreducible k-points) and 4 s (213 irreducible k-points) on 4 vCPUs (AMD EPYC).", "Together these used 43 vCPU-minutes."]}}